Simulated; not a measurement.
{"formula": "NaCuCl4", "space_group": "P2_1/c", "property": "effective masses", "method": {"name": "r²SCAN+rVV10 without spin–orbit coupling or phonons, as the bare bands' conductivity masses, averaged over each edge's carriers at 300 K", "program": "The DFT code and BoltzTraP2 26.3.1"}, "notes": ["A carrier's mass is the harmonic mean over directions.", "The distance to the next band is the least at one k-point, among the states within 0.1 eV of the edge.", "Coordinates of k are in the reciprocal axes of the conventional cell."], "caution": "Some of these results are doubtful; see the notes after them.", "structure": {"cell": {"a": 6.762, "b": 6.066, "c": 7.484, "beta": 117.21}, "sites": [["Na", "2a", 0, 0, 0], ["Cu", "2d", 0.5, 0, 0.5], ["Cl", "4e", 0.1685, 0.1384, 0.3899], ["Cl", "4e", 0.365, 0.7653, 0.7807]], "relaxed_in": "r²SCAN+rVV10", "starting_structure": "a calculated one from the Alexandria database"}, "values": {"electron_mass_mₑ": 2.6, "electron_masses_by_direction_mₑ": {"at 7° from the normal to the bc plane": 1.6, "along b": 2.3, "at 7° from c": 8.7}, "electron_density_of_states_mass_mₑ": 3.8, "effective_density_of_conduction_states_at_300_K_per_cm3": 1.9e+20, "conduction_bottom_at": "near k = (0.35, 0, 0.3)", "distance_to_the_next_conduction_band_eV": 0.17, "hole_mass_mₑ": 3.6, "hole_masses_by_direction_mₑ": {"at 4° from a": 2.4, "at 4° from the normal to the ab plane": 4.4, "along b": 5.1}, "hole_density_of_states_mass_mₑ": 6.4, "effective_density_of_valence_states_at_300_K_per_cm3": 4.1e+20, "valence_top_at": "Γ", "distance_to_the_next_valence_band_eV": 0.0}, "ground_state": {"method": "r²SCAN+rVV10", "program": "dft", "energy_above_hull_meV_per_atom": 52, "magnetic_order": "none"}, "notes_on_the_results": {"notes": ["The gap of these bands, 0.83 eV, is well under HSE06's with spin–orbit coupling, 1.77, but HSE06 can overstate the gaps of such compounds, so either may be the nearer.", "The remaining notes are on the crystal's structure and ground state.", "At its size, the gap in r²SCAN+rVV10 is typically 20 to 40% too narrow, by our tests, and can be under half the real one."], "on_the_method": {"known_error": "We have no test on bands as narrow as its holes', whose masses depend strongly on the functional, and whose real carriers often hop as small polarons."}}, "run_times": {"this_property": ["r²SCAN+rVV10 single point with band energies, 6 runs (12 atoms, 90 k-points): from 10 s (bands at 38 k-points) to 49 s (bands at 320 k-points) on 16 vCPUs (Intel Xeon), summing to 2.4 min.", "r²SCAN+rVV10 single point with band energies (12 atoms, 90 k-points, bands at 1 k-point): 11 s on 4 vCPUs (Intel Xeon).", "BoltzTraP2, band interpolation and Boltzmann transport (12 atoms, 8 bands, 629 irreducible k-points): 24 s on 4 vCPUs (AMD EPYC).", "Together these used 40 vCPU-minutes."]}}